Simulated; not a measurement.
{"formula": "K3La2AcTe6", "space_group": "C2/m", "property": "band gap", "method": {"name": "HSE06, without phonons or spin–orbit coupling, but for the values that name the coupling", "program": "dft", "known_error": "In our tests on 150 semiconductors to which it gave 1 to 4 eV, HSE06 missed the measured gap by 0.3 eV on average, and was up to about 1 eV too narrow in ionic ones."}, "notes": ["HSE06's band edges were sought on its k-mesh, at points where the ground state's bands lie at or near their edges, and where its own levels pointed to a narrower gap. So a place that symmetry doesn't fix is usually taken from those bands, and is only rough.", "The change that spin–orbit coupling makes to the gap is from HSE06 made self-consistent with it.", "In our tests on 16 gaps under 4 eV, HSE06 with the coupling was 0.2 eV narrower than measured on average, and it can be 1 eV narrower in an ionic crystal.", "Coordinates of k are in the reciprocal axes of the conventional cell."], "structure": {"cell": {"a": 8.194, "b": 14.192, "c": 8.533, "beta": 108.68}, "sites": [["K", "2a", 0, 0, 0], ["K", "4g", 0, 0.3351, 0], ["La", "4h", 0, 0.1669, 0.5], ["Ac", "2d", 0, 0.5, 0.5], ["Te", "4i", 0.2337, 0, 0.7227], ["Te", "8j", 0.2447, 0.3298, 0.7231]], "relaxed_in": "r²SCAN+rVV10", "starting_structure": "a calculated one from the Alexandria database"}, "values": {"band_gap_eV": 2.3, "gap_type": "indirect", "valence_top_at": "Γ", "conduction_bottom_at": "zone-boundary point k = (0, 1, 0)", "least_direct_gap_eV": 2.63, "least_direct_gap_at": "near k = (0, 0.87, 0)", "band_gap_with_spin_orbit_eV": 2.0, "least_direct_gap_with_spin_orbit_eV": 2.49}, "ground_state": {"method": "r²SCAN+rVV10", "program": "dft", "energy_above_hull_meV_per_atom": 2, "band_gap_eV": 1.99, "band_gap_with_spin_orbit_eV": 1.73, "magnetic_order": "none"}, "run_times": {"this_property": ["HSE06 single point with band energies (12 atoms, 3×3×3 k-mesh, bands at 7 k-points): 20 s on 32 vCPUs (AMD EPYC).", "HSE06 single point with band energies (12 atoms, 8 k-points, bands at 1 k-point): 10 s on 16 vCPUs (AMD EPYC).", "HSE06+SOC single point with band energies (12 atoms, 8 k-points, bands at 1 k-point): 5.8 min on 32 vCPUs (AMD EPYC).", "Together these used 3.3 vCPU-hours."]}}